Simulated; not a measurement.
{"formula": "Cu2CrSiS4", "space_group": "I-42m", "property": "electric field gradients and quadrupole couplings", "method": {"name": "r²SCAN", "program": "dft", "known_error": "In our tests on 74 crystals, none a known magnet or with a U, 83 quadrupole couplings lay typically 10% from the measured ones, but small ones can be far off, and in four salts with nearly degenerate d orbitals Fe's Mössbauer splittings were mostly 1.6 to 3 times too large."}, "notes": ["The gradients are for atoms at rest. Vzz is the tensor's principal value of largest size. A coupling is the size of eQVzz/h, for the isotope's tabulated quadrupole moment Q (Stone, IAEA, INDC(NDS)-0833, 2021).", "The gradients are those of the magnetic state, whose order, uneven filling of the orbitals or slight distortion can give a site a gradient or an asymmetry that the structure's symmetry forbids. Where it makes a site's atoms differ, the largest is given. An NQR line leaves out the hyperfine field of that order, which would split it.", "The remaining notes are on the crystal's structure and ground state.", "r²SCAN can choose the wrong magnetic order, or give one to a crystal that really has none."], "caution": "The crystal's structure or ground state is in some doubt; see the notes after the results.", "values": {"sites": {"Cu": {"Vzz_1e21_V_per_m2": -0.73, "asymmetry": 0.02, "Vzz_axis": "along c", "isotope": "63Cu", "quadrupole_coupling_size_MHz": 3.87, "highest_NQR_line_MHz": 1.94}, "Cr": {"Vzz_1e21_V_per_m2": -2.62, "asymmetry": 0.01, "isotope": "53Cr", "quadrupole_coupling_size_MHz": 9.51, "highest_NQR_line_MHz": 4.75}, "Si": {"Vzz_1e21_V_per_m2": 0.31, "asymmetry": 0.0}, "S": {"Vzz_1e21_V_per_m2": 8.82, "asymmetry": 0.1, "isotope": "33S", "quadrupole_coupling_size_MHz": 14.8, "highest_NQR_line_MHz": 7.41}}}, "structure": {"cell": {"a": 5.429, "c": 9.885}, "sites": [["Cu", "4d", 0, 0.5, 0.25], ["Cr", "2a", 0, 0, 0], ["Si", "2b", 0, 0, 0.5], ["S", "8i", 0.2285, 0.2285, 0.377]], "relaxed_in": "r²SCAN", "starting_structure": "a calculated one from the Alexandria database"}, "ground_state": {"method": "r²SCAN", "program": "dft", "energy_above_hull_meV_per_atom": 63, "magnetic_order": "antiferromagnetic"}, "notes_on_the_results": {"notes": ["By Löwdin's projections, Cu's d orbitals hold 9.79 electrons, and dxy + dx²−y² − (dxz + dyz)/2 − dz² is −0.02, with z along the axis of Vzz. These counts move charge from anions to cations, so they compare only between sites with like neighbours, and to about 0.03 electron. A positive imbalance makes Vzz more positive, but uneven p orbitals, which aren't counted, often outweigh it.", "The remaining notes are on the crystal's structure and ground state.", "Calculated moments can open a gap as narrow as this crystal's in one that is really a metal, as r²SCAN's do in TaSe₂, though a real gap may also be wider."]}, "run_times": {"this_property": ["r²SCAN single point with electric field gradients (16 atoms, 300 k-points, spin-polarised): 27 s on 16 vCPUs (AMD EPYC).", "r²SCAN single point (16 atoms, 300 k-points, spin-polarised): 41 s on 16 vCPUs (AMD EPYC).", "Together these used 18 vCPU-minutes."]}}